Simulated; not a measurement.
{"formula": "Ga2S3", "space_group": "P6_1", "property": "point defect", "of": {"defect": "Mg on Ga's site", "site": ["Ga", "6a", 0.0055, 0.3316, 0]}, "method": {"name": "DD-RSH-CAM supercell at one k-point, with the atoms held where r²SCAN left them after a search in PBEsol, and corrected for its size", "program": "VASP 6.6.1, with our DFT code for the band gap and the permittivities, and pydefect 0.10.1 for the correction", "known_error": "Four deep acceptors' levels were 0.4 to 1.2 eV deeper than measured."}, "notes": ["Charges from +1 to −1 were calculated, in a supercell of 90 atoms whose images lie 11.2 Å apart. There, at one mean-value k-point, away from Γ, VASP relaxed twelve defect structures with PBEsol, and then, with r²SCAN, the best at each charge that the defect held. A relaxation stops, often at its first step in the second functional, once it is predicted to gain under 4 meV more in the first or 8 meV in the second, and that gain is counted. One that runs out of steps may have up to 50 meV left. The size correction (after Kumagai and Oba) uses a static permittivity of 8.5 to 10.9 by axis. Of two sites it is on the one that is lowest at a charge of −1, by 0.02 eV in PBEsol. Its other charges were started only there, and on another site its levels may differ.", "VASP then ran DD-RSH-CAM on four of the defect's structures and on the perfect cell, with the atoms held. Those are the states that were stable in r²SCAN or might become so, and the hybrid hasn't tested any other charge. The valence-band top is the perfect cell's highest level, moved by r²SCAN's step from its k-point to the true top, and the gap of 3.5 eV is DD-RSH-CAM's by our DFT code. DD-RSH-CAM's share of exact exchange falls from 100% at short range to 18% at long range, which is the inverse of the crystal's electronic permittivity, and is half way between at 0.4 Å.", "This Mg has no valence electron left to give once the defect's charge is −1, so at +1 the further holes are on the host's atoms. Only the nearest neighbours are listed, so longer bonds may be left out.", "The remaining notes are on the crystal's structure and ground state.", "The gap in r²SCAN is typically 20 to 30% too narrow, by our tests."], "caution": "Some of these results are doubtful; see the notes after them.", "structure": {"cell": {"a": 6.477, "c": 18.14}, "sites": [["Ga", "6a", 0.0055, 0.3316, 0], ["Ga", "6a", 0.0183, 0.364, 0.6636], ["S", "6a", 0.0014, 0.3457, 0.872], ["S", "6a", 0.0149, 0.3337, 0.5363], ["S", "6a", 0.0138, 0.6744, 0.7113]], "relaxed_in": "r²SCAN", "starting_structure": "a calculated one from the Materials Cloud three-dimensional crystals database, as copied in the data set Massive Atomic Diversity"}, "values": {"host_band_gap_eV": 3.51, "stable_charges": [1, -1], "further_charges_may_be_stable": true, "transition_levels": [{"charges": "+1/-1", "above_valence_band_eV": 1.01, "below_conduction_band_eV": 2.5}]}, "ground_state": {"method": "r²SCAN", "program": "our DFT code", "energy_above_hull_meV_per_atom": 0, "magnetic_order": "none"}, "notes_on_the_results": {"notes": ["As the Fermi level rises through the gap, the defect's charge goes from +1 to −1. (+1/−1) lies 1.01 eV above the valence-band top and 2.50 eV below the conduction-band bottom. It takes more than one electron at once, but there the charge 0 lies 0.04 eV higher, so near that a negative U isn't shown.", "Counting from the valence-band top, the study from r²SCAN's energies, in HSE06's gap of 2.9 eV, has (+1/0) unsettled at 0.31 eV; (0/−1) at 0.84 eV. That puts (0/−1) 2.09 eV below HSE06's conduction-band bottom. That study's energy at a charge of 0 isn't plain r²SCAN's, whose self-interaction tends to spread a carrier. The trapped hole's energy is taken from its orbital, as calculated in the same structure without that carrier.", "At a charge of −1, it has 4 S at 2.33 to 2.45 Å, where Ga had 4 S at 2.20 to 2.33 Å. At a charge of +1, it has 5 S at 2.41 to 2.88 Å, where Ga had 4 S at 2.20 to 2.33 Å, and lies 0.3 Å off the site, and one S atom has moved 1.1 Å off its site, and two S have formed a bond of 2.11 Å.", "With self-interaction taken out, the study in r²SCAN traps a hole 0.84 eV from the valence-band top, at a charge of 0. Methods can differ by half an eV or more on such a carrier, even on one structure."]}, "run_times": {"this_property": ["Our DFT code, r²SCAN DFPT permittivity and Born charges with their ground state (30 atoms, 50 k-points, further k-points of its own for the field's response): 99 s on 16 vCPUs (AMD EPYC).", "Our DFT code, RPA@r²SCAN dielectric matrix at one q-point with its ground state (30 atoms, 4 k-points, 2,750 empty bands, 100 eV screening cutoff): 4.2 min on 16 vCPUs (AMD EPYC).", "Our DFT code, DD-RSH-CAM single point (30 atoms, 32 k-points): 2.5 min on 32 vCPUs (AMD EPYC).", "Our DFT code, DD-RSH-CAM's screened stand-in single point with band energies (30 atoms, 32 k-points, bands at 2 k-points): 3.8 min on 32 vCPUs (AMD EPYC).", "Our DFT code, r²SCAN single point (30 atoms, 32 k-points): 25 s on 4 vCPUs (AMD EPYC).", "Our DFT code, HSE06 single point with band energies (30 atoms, 32 k-points, bands at 2 k-points): 3.2 min on 32 vCPUs (AMD EPYC).", "Our DFT code, r²SCAN single point with band energies (30 atoms, 50 k-points, bands at 4 k-points): 13 s on 16 vCPUs (AMD EPYC).", "Our DFT code, r²SCAN DFPT Γ-point phonons, permittivity and Born charges with their ground state (30 atoms, 50 k-points, further k-points of its own for the field's response): 4.8 min on 16 vCPUs (AMD EPYC).", "pydefect, finite-size charge corrections, 20 runs: 2 to 3 s each on 4 vCPUs, summing to 49 s.", "Its runs, timed or not, include those on the perfect crystal, and the semilocal search for the defect's structures."]}}